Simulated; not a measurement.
{"formula": "YCuSe2", "space_group": "C2/m", "property": "point defect", "of": {"defect": "Ni on Cu's site"}, "method": {"name": "HSE06 supercell at one k-point, with the atoms held where r²SCAN left them after a search in PBEsol, and corrected for its size", "program": "VASP 6.6.1, with our DFT code for the band gap and the permittivities, and pydefect 0.10.1 for the correction", "known_error": "Twelve levels of V to Ni in five semiconductors, none an oxide or halide, lay 0.2 eV too near the valence band on average and up to 0.75."}, "notes": ["Charges from +3 to −1 were calculated, in a supercell of 48 atoms whose images lie 9.6 Å apart. There, at one mean-value k-point, away from Γ, VASP relaxed 24 defect structures with PBEsol, and then, with r²SCAN, the best at each charge that the defect held. A relaxation stops, often at its first step in the second functional, once it is predicted to gain under 4 meV more in the first or 8 meV in the second, and that gain is counted. One that runs out of steps may have up to 50 meV left. The size correction (after Kumagai and Oba) uses a static permittivity of 11.2 to 15.9 by axis.", "VASP then ran HSE06 on four of the defect's structures and on the perfect cell, with the atoms held. Those are the states that were stable in r²SCAN or might become so, with any other spin that lay lowest in PBEsol but that neither of the two could hold, and the hybrid hasn't tested any other charge. The valence-band top is the perfect cell's highest level, moved by r²SCAN's step from its k-point to the true top, and the gap of 2.0 eV is HSE06's by our DFT code.", "Where Ni has a partly filled d or f shell, its levels are less sure, since its structures and spins come from semilocal functionals, and a hybrid too can misplace such a shell.", "Only the nearest neighbours are listed, so longer bonds may be left out.", "The remaining notes are on the crystal's structure and ground state.", "r²SCAN puts Cu's and Ag's filled d levels too high, so such a compound's gap is typically 0.6 to 1.1 eV too narrow, and can close."], "structure": {"cell": {"a": 14.556, "b": 4.07, "c": 7.088, "beta": 117.98}, "sites": [["Y", "4i", 0.2496, 0, 0.255], ["Cu", "4i", 0.0642, 0, 0.4056], ["Se", "4i", 0.1267, 0, 0.7954], ["Se", "4i", 0.3805, 0, 0.7058]], "relaxed_in": "r²SCAN", "starting_structure": "a guess, made by putting other elements into another crystal's structure, and relaxing or resizing it with learned potentials"}, "values": {"host_band_gap_eV": 1.97, "stable_charges": [1, 0, -1], "transition_levels": [{"charges": "+1/0", "above_valence_band_eV": 0.22, "below_conduction_band_eV": 1.74}, {"charges": "0/-1", "above_valence_band_eV": 1.71, "below_conduction_band_eV": 0.26}]}, "ground_state": {"method": "r²SCAN", "program": "our DFT code", "energy_above_hull_meV_per_atom": 3, "magnetic_order": "none"}, "notes_on_the_results": {"notes": ["As the Fermi level rises through the gap, the defect's charge goes from +1 to 0, then −1. (+1/0) lies 0.22 eV above the valence-band top and 1.74 eV below the conduction-band bottom. (0/−1) lies 1.71 eV above the valence-band top and 0.26 eV below the conduction-band bottom.", "Counting from the valence-band top, the study from r²SCAN's energies, in the same gap, has (+1/0) at 0.50 eV; (0/−1) at 1.14 eV.", "At a charge of +1, with two unpaired electrons and 80% of the atoms' spin on one Ni, it has 4 Se at 2.39 to 2.45 Å and 1 Cu at 2.65 Å, where Cu had 4 Se at 2.46 Å and 1 Cu at 2.76 Å. At a charge of 0, with one unpaired electron and 95% of the atoms' spin on one Ni, it has 4 Se at 2.43 to 2.47 Å and 1 Cu at 2.70 Å, where Cu had 4 Se at 2.46 Å and 1 Cu at 2.76 Å. At a charge of −1, it has 4 Se at 2.38 to 2.55 Å and 1 Cu at 2.80 Å, where Cu had 4 Se at 2.46 Å and 1 Cu at 2.76 Å.", "In HSE06 some of the charge is in a band at a charge of +3, so that state is left out."]}, "run_times": {"this_property": ["Our DFT code, r²SCAN single point (8 atoms, 48 k-points): 8 s on 4 vCPUs (Intel Xeon).", "Our DFT code, HSE06 single point with band energies (8 atoms, 108 k-points, bands at 2 k-points): 66 s on 16 vCPUs (AMD EPYC).", "Our DFT code, r²SCAN single point with band energies (8 atoms, 108 k-points, bands at 4 k-points): 11 s on 4 vCPUs (Intel Xeon).", "Our DFT code, r²SCAN DFPT Γ-point phonons, permittivity and Born charges with their ground state (8 atoms, 135 k-points, further k-points of its own for the field's response): 59 s on 16 vCPUs (AMD EPYC).", "pydefect, finite-size charge corrections, 29 runs: 2 to 4 s each on 4 vCPUs, summing to 66 s.", "Its runs, timed or not, include those on the perfect crystal, and the semilocal search for the defect's structures."]}}